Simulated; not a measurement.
{"formula": "BaHoFe2O5", "space_group": "Pmma", "property": "magnetic ground state among collinear orders", "method": {"name": "r²SCAN+U (U = 2.5 eV on Fe)", "program": "our DFT code", "known_error": "On oxides and halides with a U in our tests, it told rightly whether a magnet has a net moment or is an antiferromagnet in 158 of 184, missed measured ordered moments by 0.3 μB on average, and gave an order to 10 of 11 that really have none. Its competing phases and elements may have used one too. Put on one zero, their energies agreed within 0.13 meV per atom in nine of ten, but about one magnetic run in fifty ended in another state."}, "notes": ["The moments are spins alone, and a site's is that within a sphere whose radius is about 0.4 of its atom's shortest bond.", "A label such as Fe1 counts that element's sites, in the structure's order.", "Ho is calculated as trivalent, with its 4f electrons held in the core, so their moment and levels are left out. Its PAW file is pslibrary's, regenerated with an added f projector that was set by agreement with VASP.", "In our tests on oxides, the gap in r²SCAN with a U missed measured ones by 0.5 eV on average, and was about as often too wide as too narrow."], "caution": "Some of these results are doubtful; see the notes after them.", "structure": {"cell": {"a": 8.042, "b": 3.836, "c": 7.548}, "sites": [["Ba", "2a", 0, 0, 0], ["Ho", "2c", 0, 0, 0.5], ["Fe", "2f", 0.25, 0.5, 0.2561], ["Fe", "2f", 0.25, 0.5, 0.7299], ["O", "2e", 0.25, 0, 0.3159], ["O", "2e", 0.25, 0, 0.6758], ["O", "2f", 0.25, 0.5, 0.0052], ["O", "4j", 0.0125, 0.5, 0.3144]], "relaxed_in": "r²SCAN+U (U = 2.5 eV on Fe)", "starting_structure": "a measured one from the Crystallography Open Database"}, "values": {"magnetic_order_without_4f_moments": "antiferromagnetic", "kind_of_order_is_decided_in_this_method": true, "net_moment_without_4f_moments_μB_per_formula_unit": 0.0, "site_moments_without_4f_moments_μB": {"Fe1": [3.73, -3.73], "Fe2": [3.22, -3.22], "O3": [0.14, -0.14], "O4": [0.08, -0.08]}, "list_of_orders": [{"order": "the ground state's order (spins opposed in all of the Fe1–Fe2 pairs at 3.61 Å, all of the Fe1–Fe1 pairs at 3.87 Å, all of the Fe2–Fe2 pairs at 3.87 Å, all of the Fe1–Fe2 pairs at 3.98 Å and all at 4.01 Å)", "energy_meV_per_magnetic_atom": -167}, {"order": "spins opposed in none of the Fe1–Fe2 pairs at 3.61 Å, all of the Fe1–Fe1 pairs at 3.87 Å, all of the Fe2–Fe2 pairs at 3.87 Å, all of the Fe1–Fe2 pairs at 3.98 Å and all at 4.01 Å", "energy_meV_per_magnetic_atom": -159}, {"order": "spins opposed in all of the Fe1–Fe2 pairs at 3.61 Å, all of the Fe1–Fe1 pairs at 3.87 Å, all of the Fe2–Fe2 pairs at 3.87 Å, all of the Fe1–Fe2 pairs at 3.98 Å and half at 4.01 Å", "energy_meV_per_magnetic_atom": -150}, {"order": "parallel spins", "energy_meV_per_magnetic_atom": 0}]}, "ground_state": {"method": "r²SCAN+U", "program": "our DFT code", "energy_above_hull_meV_per_atom": 14}, "notes_on_the_results": {"notes": ["By their coarse meshes of k-points, the list's energies can be several meV off.", "The lowest calculated mixture of competing phases rests on the fitted energy of Fe, with which that metal's compounds are usually off by 0.1 eV for each of its atoms, and seldom by over 0.3. Alloys and other metal-rich compounds of Fe are left out in r²SCAN+U, and one of them might lower the mixture.", "Spins are opposed in all of the Fe1–Fe2 pairs at 3.58 Å and in all of the Fe1–Fe1 pairs at 3.84 Å. The pairs that O bridges at over 140° are Fe–O–Fe at 3.84 to 4.02 Å (154 to 180°), all opposed.", "This is the lowest state found from 27 collinear starts. The list's distances and energies, per Fe, are from rougher runs with fewer k-points, on the structure relaxed from parallel spins. With the two compared states relaxed and with the full k-points, this state lies 172 meV per Fe below parallel spins. The list leaves out further states, from −141 up.", "The electrons with a U may settle in several states, and this is the lowest that a search found in this cell. A run that starts from free atoms' orbitals, with high parallel spins, ends instead in another insulating state. That lies 8 meV per atom above the lowest state that a search of the orbitals finds, with both on a starting guess that a learned potential had relaxed and DFT hadn't."]}}